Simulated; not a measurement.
{"formula": "Mn(SO4)(OH)·2H2O", "space_group": "P2_1/c", "property": "effective masses", "method": {"name": "r²SCAN+U+rVV10 without spin–orbit coupling or phonons, as the bare bands' conductivity masses, averaged over each edge's carriers at 300 K", "program": "The DFT code and BoltzTraP2 26.3.1"}, "notes": ["A carrier's mass is the harmonic mean over directions.", "The distance to the next band is the least at one k-point, among the states within 0.1 eV of the edge.", "A density-of-states mass is that of one band with both spins which would hold as many carriers.", "The moments are held in their order, which a real crystal may have lost at 300 K. Another order, even of nearly the same energy, can halve or double a heavy mass.", "Values are capped at 50 mₑ. A heavier mass is only rough, and the interpolation's noise can make it far too light.", "These masses can depend strongly on the U, and with the same U two codes differed by a quarter in one of our tests. Real carriers in such a crystal may hop as small polarons, which are left out.", "Coordinates of k are in the reciprocal axes of the conventional cell.", "The remaining notes are on the crystal's structure and ground state.", "In our tests on oxides, the gap in r²SCAN with a U missed measured ones by 0.5 eV on average, and was about as often too wide as too narrow.", "r²SCAN+U+rVV10 can choose the wrong magnetic order, or give one to a crystal that really has none."], "caution": "Some of these results are doubtful; see the notes after them.", "values": {"electron_mass_mₑ": 1.9, "electron_masses_by_direction_mₑ": {"along b": 0.82, "at 3° from a": 2.9, "at 3° from the normal to the ab plane": 40}, "electron_density_of_states_mass_mₑ": 2.1, "effective_density_of_conduction_states_at_300_K_per_cm3": 7.6e+19, "conduction_bottom_at": "zone-boundary point k = (0.5, 0, 0)", "distance_to_the_next_conduction_band_of_its_spin_eV": 0.0, "distance_to_the_conduction_bottom_of_the_other_spin_eV": 2.31, "hole_mass_mₑ": 8.3, "hole_masses_by_direction_mₑ": {"along b": 3.8, "at 4° from a": 12, "at 4° from the normal to the ab plane": "over 50"}, "hole_density_of_states_mass_mₑ": 7.1, "effective_density_of_valence_states_at_300_K_per_cm3": 4.8e+20, "valence_top_at": "near k = (0, 0.41, 0.03)", "distance_to_the_next_valence_band_of_its_spin_eV": 0.0, "distance_to_the_valence_top_of_the_other_spin_eV": 0.87}, "structure": {"cell": {"a": 7.131, "b": 7.17, "c": 11.356, "beta": 119.28}, "sites": [["Mn", "2a", 0, 0, 0], ["Mn", "2c", 0, 0, 0.5], ["H", "4e", -0.0034, 0.0105, 0.2237], ["H", "4e", 0.2884, 0.1243, 0.7789], ["H", "4e", 0.2619, 0.7489, 0.0399], ["H", "4e", 0.2851, 0.5922, 0.2626], ["H", "4e", 0.2363, 0.5393, 0.7587], ["S", "4e", 0.3994, 0.2338, 0.5213], ["O", "4e", 0.1134, 0.7504, 0.0257], ["O", "4e", 0.1067, 0.0322, 0.1959], ["O", "4e", 0.1948, 0.02, 0.7266], ["O", "4e", 0.2368, 0.0778, 0.4774], ["O", "4e", 0.293, 0.0894, 0.0203], ["O", "4e", 0.4252, 0.6993, 0.841], ["O", "4e", 0.4728, 0.2613, 0.9215]], "relaxed_in": "r²SCAN+U+rVV10 (U = 1.7 eV on Mn)", "starting_structure": "a calculated one from the Materials Project"}, "ground_state": {"method": "r²SCAN+U+rVV10", "program": "dft", "energy_above_hull_meV_per_atom": 0, "magnetic_order": "ferromagnetic", "kind_of_order_is_decided_in_this_method": false}, "notes_on_the_results": {"notes": ["Holes, whose edge lies at a point near k = (0, 0.41, 0.03): 3.76 mₑ along b, 12.1 at 4° from a and 79 at 4° from the normal to the ab plane, with a harmonic mean of 8.31. Their density-of-states mass, that of one band with both spins which would hold as many carriers as all their valleys do, is 7.12 mₑ. At the edge's own wavevector, the next band of its spin lies 0.03 eV lower. Among the states within 0.1 eV of the edge, that vertical distance falls to zero. The other spin's edge lies about 0.87 eV lower.", "The gap of these bands, 0.95 eV, is well under HSE06's, 2.49, but HSE06 can overstate the gaps of such compounds, so either may be the nearer.", "The remaining notes are on the crystal's structure and ground state.", "The magnetic order is undecided, since the lowest states are too close to rank with confidence.", "The gap depends on the order: in r²SCAN+U+rVV10 and on the same k-points, another state, with opposed spins and no net moment, has a gap that is 0.11 eV wider."], "on_the_method": {"known_error": "We have no test on magnets or on bands as narrow as its holes', whose masses depend strongly on the functional and the U, and whose real carriers often hop as small polarons."}}, "run_times": {"this_property": ["r²SCAN+U+rVV10 single point with band energies, 6 runs (56 atoms, 96 k-points, spin-polarised): from 33 s (bands at 1 k-point) to 3.1 min (bands at 320 k-points) on 16 vCPUs (AMD EPYC), summing to 12 min.", "BoltzTraP2, band interpolation and Boltzmann transport (56 atoms, 6 bands, 529 irreducible k-points): 4 s on 4 vCPUs (AMD EPYC).", "Together these used 3.1 vCPU-hours."]}}